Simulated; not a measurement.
{"material": "amorphous Ca₃₆Al₃₃Si₃₁ oxide", "family": "silicate glasses and oxynitrides", "design": {"base": "Al", "second": "Si", "second_percent": 31, "third": "Ca", "third_percent": 36, "fourth": null, "fourth_percent": 0, "nitrogen": 0}, "nominal_atomic_percent": {"Al": 13.33, "Ca": 14.55, "O": 59.6, "Si": 12.53}, "method": "One cell of this glass, which learned potentials quenched from the melt and DFT then relaxed. One cell's values scatter about the glass's. Springs kept the hot anions from pairing. So fast a quench leaves more disorder than a real glass has, and the composition may really crystallise or unmix. VASP then calculated the cells in r²SCAN+rVV10 at one k-point, without spin. A learned potential proposes how the ions follow a strain or a field, and directions in which it slides are pinned. That can leave one cell's modulus a fifth too high. The moduli are Voigt's averages, an upper bound. Neighbours are counted within 1.32 times the cation's usual distance to its three nearest anions, and their means are over the cations. The mean bond length averages each kind of bond's median. The formation energy is from the elements' crystals and molecules, with no correction. The electrons' responses are plain r²SCAN's. The spectrum is of independent electrons on a finer mesh, with the empty bands raised by HSE06's shift. Tauc's line is fitted where α is 30,000 to 200,000 per cm, and no gap is given where it ends well below the cells' lowest transitions. The index is at 633 nm, from ε∞ in a finite field, with that spectrum's dispersion.", "check_against_measurements": {"summary": "Against measurements on dense films and bulk glasses of oxides and oxynitrides, this method's mean error, and its root-mean-square error in a change, were: density 1% low and 5% (45 cases); Young's modulus 18% low and 21% (29 cases); index 1% high and 3% (34 cases); dielectric constant κ 3% low and 37% (76 cases); Tauc gap 13% low and 23% (31 cases, and 1 with no value). Over amorphous materials of all sorts, they were 1% high and 2% for 50 bond lengths, and 1% high and 13% for 53 coordination numbers. No formation energy or thermal conductivity was compared.", "properties": {"density": {"bar": "met", "least_change_taken_as_resolved": "12%"}, "Young's modulus": {"bar": "missed, with an error in a change of 21% (23% among films), against a bar of 11% and 64% for predicting no change", "least_change_taken_as_resolved": "26%"}, "refractive index": {"bar": "missed, with an error in a change of 4.1% among films, against a bar of 3.5% and 19% for predicting no change", "least_change_taken_as_resolved": "7%"}, "dielectric constant κ": {"bar": "missed, with an error in a change of 37% (45% among films), against a bar of 15% and 90% for predicting no change", "least_change_taken_as_resolved": "45%"}, "Tauc gap": {"bar": "missed, with an error in a change of 23%, against a bar of 9% and 39% for predicting no change", "least_change_taken_as_resolved": "26%"}, "mean bond length": {"bar": "missed, with an error in a change of 2.7% among films, against a bar of 2% and 22% for predicting no change", "least_change_taken_as_resolved": "4%"}, "mean coordination number": {"bar": "missed, with an error in a change of 13% (15% among films), against a bar of 10% and 69% for predicting no change", "least_change_taken_as_resolved": "17%"}}}, "atoms_in_the_cell": {"Al": 14, "Ca": 15, "O": 62, "Si": 13}, "density_g_per_cm3": 2.744, "youngs_modulus_gpa": 72.549, "mean_coordination": 4.881, "mean_bond_length_angstrom": 2.036, "formation_energy_ev_per_atom": -3.214, "static_dielectric_constant": 7.897, "refractive_index": 1.624, "tauc_gap_ev": 5.96, "bulk_modulus_gpa": 52.561, "shear_modulus_gpa": 28.564, "electronic_dielectric_constant": 2.593, "hse06_gap_between_levels_at_gamma_ev": 4.925, "failures": [], "structure_from_the_learned_potential": {"cubic_cell_side_angstrom": 11.253, "positions_angstrom": {"Al": [[6.877, 2.139, 0.772], [1.326, 1.408, 5.939], [9.867, 7.704, 9.064], [10.555, 5.55, 10.765], [10.751, 0.468, 7.999], [2.623, 3.669, 3.975], [0.096, 10.376, 3.348], [5.511, 8.127, 5.528], [1.677, 1.049, 10.326], [1.124, 8.9, 8.265], [10.452, 2.556, 10.388], [10.532, 7.535, 1.938], [8.015, 4.483, 5.664], [5.604, 2.246, 9.502]], "Ca": [[9.822, 7.373, 5.712], [10.35, 2.398, 4.55], [6.716, 1.888, 3.888], [4.778, 4.518, 1.118], [0.15, 4.413, 7.776], [7.628, 9.64, 8.183], [5.198, 10.229, 11.142], [2.459, 6.816, 5.766], [4.958, 2.544, 6.5], [8.351, 9.712, 2.437], [2.064, 7.423, 10.887], [8.433, 4.905, 2.826], [1.111, 3.893, 1.277], [10.347, 10.274, 10.771], [3.311, 10.731, 4.634]], "O": [[5.958, 0.583, 5.821], [7.387, 10.942, 3.912], [4.202, 1.45, 3.921], [10.542, 2.088, 0.818], [6.907, 9.196, 6.035], [9.423, 10.884, 8.662], [5.919, 4.66, 3.129], [10.686, 9.28, 2.022], [1.463, 2.669, 4.763], [1.794, 10.399, 2.769], [9.07, 5.097, 0.345], [9.001, 8.046, 7.654], [2.312, 4.235, 8.553], [10.926, 6.798, 3.468], [4.537, 3.545, 10.052], [5.35, 9.167, 9.148], [10.509, 6.092, 9.129], [10.735, 9.376, 4.773], [8.862, 4.124, 7.178], [1.001, 11.187, 5.029], [1.821, 5.172, 3.429], [6.838, 6.434, 0.151], [7.658, 5.052, 9.309], [3.054, 3.058, 2.303], [3.823, 10.208, 7.256], [2.853, 1.266, 6.752], [6.84, 9.021, 0.827], [3.096, 9.249, 0.614], [6.824, 3.835, 0.284], [4.753, 1.217, 8.403], [2.812, 5.148, 11.138], [8.394, 5.93, 4.823], [5.469, 2.195, 1.816], [8.18, 2.122, 1.973], [6.24, 4.379, 5.796], [5.117, 6.654, 4.703], [8.879, 11.223, 0.842], [0.088, 4.036, 10.48], [0.11, 1.27, 9.53], [9.025, 2.809, 9.476], [8.349, 3.178, 4.56], [3.918, 4.301, 4.955], [0.12, 8.596, 9.627], [10.704, 4.192, 3.154], [2.735, 8.352, 8.782], [0.307, 5.392, 5.589], [3.614, 0.424, 1.43], [2.185, 8.938, 5.21], [0.609, 8.07, 6.803], [6.29, 1.181, 10.711], [0.709, 10.422, 7.37], [6.69, 2.878, 8.257], [8.775, 8.147, 10.446], [2.612, 0.075, 9.262], [0.127, 6.6, 0.672], [8.728, 7.438, 1.745], [4.507, 7.771, 6.939], [2.278, 2.596, 10.786], [1.243, 11.174, 0.334], [11.095, 1.764, 6.822], [10.282, 0.612, 3.016], [5.152, 9.531, 4.465]], "Si": [[2.386, 10.518, 1.291], [4.174, 8.834, 8.117], [0.258, 5.36, 3.954], [2.925, 3.931, 10.001], [5.357, 5.06, 4.587], [7.766, 7.783, 0.432], [4.027, 1.72, 2.363], [9.507, 1.177, 1.674], [6.393, 10.476, 5.083], [7.618, 5.084, 10.906], [0.781, 9.547, 5.79], [3.48, 0.373, 7.959], [8.07, 3.674, 8.509]]}}, "structure_relaxed_by_dft": {"cubic_cell_side_angstrom": 11.223, "positions_angstrom": {"Al": [[6.876, 2.124, 0.769], [1.313, 1.408, 5.923], [9.838, 7.68, 9.041], [10.542, 5.535, 10.74], [10.71, 0.464, 7.981], [2.626, 3.65, 3.961], [0.105, 10.366, 3.353], [5.497, 8.108, 5.499], [1.667, 1.025, 10.305], [1.12, 8.874, 8.248], [10.428, 2.55, 10.354], [10.52, 7.526, 1.94], [7.995, 4.495, 5.647], [5.601, 2.236, 9.477]], "Ca": [[9.79, 7.358, 5.688], [10.311, 2.405, 4.557], [6.692, 1.909, 3.882], [4.767, 4.511, 1.099], [0.149, 4.4, 7.753], [7.605, 9.584, 8.17], [5.196, 10.204, 11.121], [2.457, 6.801, 5.707], [4.937, 2.562, 6.498], [8.355, 9.688, 2.465], [2.075, 7.391, 10.862], [8.406, 4.879, 2.804], [1.104, 3.878, 1.28], [10.3, 10.248, 10.747], [3.297, 10.708, 4.648]], "O": [[5.937, 0.602, 5.813], [7.363, 10.942, 3.895], [4.174, 1.445, 3.908], [10.528, 2.078, 0.812], [6.892, 9.176, 6.013], [9.384, 10.839, 8.638], [5.911, 4.624, 3.117], [10.669, 9.271, 2.019], [1.45, 2.661, 4.74], [1.803, 10.373, 2.774], [9.055, 5.084, 0.342], [8.975, 8.01, 7.627], [2.298, 4.181, 8.524], [10.915, 6.794, 3.471], [4.525, 3.519, 10.038], [5.339, 9.138, 9.129], [10.492, 6.076, 9.106], [10.677, 9.357, 4.765], [8.85, 4.127, 7.148], [0.976, 11.159, 5.01], [1.824, 5.159, 3.432], [6.814, 6.416, 0.167], [7.644, 5.067, 9.274], [3.056, 3.06, 2.286], [3.822, 10.171, 7.229], [2.844, 1.251, 6.721], [6.829, 9.009, 0.852], [3.102, 9.205, 0.62], [6.809, 3.814, 0.263], [4.741, 1.217, 8.38], [2.796, 5.121, 11.111], [8.359, 5.935, 4.788], [5.468, 2.173, 1.808], [8.174, 2.15, 1.978], [6.226, 4.387, 5.786], [5.094, 6.647, 4.657], [8.837, 11.204, 0.855], [0.101, 4.023, 10.45], [0.101, 1.252, 9.508], [9.002, 2.811, 9.447], [8.324, 3.188, 4.55], [3.909, 4.29, 4.945], [0.112, 8.575, 9.608], [10.67, 4.185, 3.134], [2.726, 8.32, 8.756], [0.289, 5.361, 5.58], [3.599, 0.427, 1.399], [2.167, 8.912, 5.186], [0.603, 8.042, 6.786], [6.294, 1.163, 10.676], [0.696, 10.393, 7.351], [6.664, 2.895, 8.228], [8.744, 8.121, 10.42], [2.6, 0.056, 9.234], [0.136, 6.586, 0.681], [8.719, 7.419, 1.75], [4.498, 7.736, 6.909], [2.267, 2.567, 10.77], [1.226, 11.111, 0.33], [11.054, 1.763, 6.811], [10.256, 0.623, 3.023], [5.135, 9.519, 4.446]], "Si": [[2.38, 10.474, 1.288], [4.166, 8.794, 8.094], [0.259, 5.345, 3.945], [2.912, 3.899, 9.978], [5.343, 5.051, 4.568], [7.744, 7.766, 0.447], [4.018, 1.711, 2.343], [9.486, 1.188, 1.68], [6.376, 10.465, 5.073], [7.6, 5.073, 10.873], [0.761, 9.516, 5.779], [3.475, 0.366, 7.935], [8.05, 3.683, 8.478]]}}, "run_times": ["melt and quench on the learned potential PET-MAD-S 1.6 (with VASP's single points, to correct its pressure), 6 runs (99 to 104 atoms): 4,645 to 6,736 s each on 4 vCPUs (AMD EPYC).", "r²SCAN+rVV10 relaxation in VASP, 6 runs (99 to 104 atoms): 375 to 4,905 s each on 16 vCPUs (AMD EPYC, Intel Xeon).", "r²SCAN response to a field in VASP, 4 runs (104 atoms): 718 to 2,121 s each on 16 vCPUs (AMD EPYC, Intel Xeon).", "r²SCAN+rVV10 force constants in VASP, 4 runs (104 atoms): 505 to 817 s each on 16 vCPUs (AMD EPYC, Intel Xeon).", "r²SCAN+rVV10 elastic constants in VASP, 6 runs (99 to 104 atoms): 692 to 1,188 s each on 16 vCPUs (AMD EPYC, Intel Xeon).", "HSE06 levels in VASP, 4 runs (104 atoms): 125 to 239 s each on 16 vCPUs (AMD EPYC, Intel Xeon).", "r²SCAN optical spectrum in VASP, 4 runs (104 atoms): 528 to 834 s each on 16 vCPUs (AMD EPYC)."]}